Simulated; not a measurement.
{"formula": "KGdTe4", "space_group": "P4/nbm", "property": "phonon spectrum", "method": {"name": "harmonic phonons by finite displacements in r²SCAN+rVV10", "program": "The DFT code for the forces and phonopy 4.13 for the interpolation, with our own scripts for the force constants and sums", "known_error": "In our tests of r²SCAN on magnetic insulators, mostly with a U, the highest optical frequency at Γ, without any longitudinal shift, was typically 1% from the measured one and at worst 35% (17 crystals), and the entropy, which lacks the spins' part, up to 22% too low (4)."}, "notes": ["The force constants are from frozen waves at 6 distinct wavevectors, on a superlattice that is at least 13 Å across.", "Its magnetic state has less symmetry than its space group, as has any distortion that comes with it, which can split modes, and where it makes two kinds of one named point, the softer is listed.", "The LO–TO splitting is from Born charges and ε∞ found by perturbation theory with PBEsol, on the crystal as relaxed in PBEsol, so the longitudinal modes and the highest frequency are less sure than the rest.", "The sums over the modes are given whether or not the crystal survives to each temperature, and leave out anharmonicity, thermal expansion and the spins' part.", "An instability between the calculated wavevectors could be missed, as could a weak one to a uniform strain.", "The Debye temperature is that of a Debye spectrum with the same mean frequency, and can lie far from the usual one, which rests on the sound waves.", "The dispersion's lines are in the reciprocal axes of the conventional cell, and run from Γ up to the wave that doubles the primitive cell. A point with * is interpolated, which is least sure for the lowest branches, and can make a real mode imaginary. At ζ = 0 the longitudinal modes have their shift for that direction. The moments make some equivalent directions unlike. Each line is only one of those, and its indices don't say which.", "The values leave out spin–orbit coupling.", "The remaining notes are on the crystal's structure and ground state.", "r²SCAN+rVV10 can choose the wrong magnetic order, or give one to a crystal that really has none."], "caution": "The crystal's structure or ground state is in some doubt; see the notes after the results.", "values": {"has_imaginary_modes": false, "highest_frequency_cm-1": 181, "optical_frequencies_at_gamma_cm-1": [40, 54, 54, 62, 62, 73, 76, 79, 79, 85, 85, 86, 86, 90, 90, 94, 94, 102, 109, 112, 112, 114, 124, 124, 126, 126, 126, 137, 139, 168, 170, 179, 181], "frequencies_at_zone_boundary_cm-1": {"Z": [22, 22, 34, 45, 55, 55, 61, 61, 69, 70, 73, 77, 81, 82, 84, 84, 86, 86, 102, 102, 109, 112, 113, 113, 113, 123, 123, 124, 124, 134, 136, 154, 169, 170, 179, 181], "R": [37, 37, 54, 54, 54, 54, 64, 64, 67, 67, 74, 74, 86, 86, 86, 86, 88, 88, 98, 98, 100, 100, 110, 110, 116, 116, 121, 121, 132, 132, 138, 138, 175, 175, 176, 176], "X": [42, 42, 54, 54, 59, 59, 63, 63, 68, 68, 73, 73, 79, 79, 81, 81, 86, 86, 95, 95, 105, 105, 111, 111, 114, 114, 127, 127, 128, 128, 140, 140, 175, 175, 176, 176], "M": [44, 44, 51, 51, 51, 52, 54, 55, 58, 58, 69, 69, 86, 86, 88, 88, 89, 89, 98, 98, 102, 102, 112, 112, 116, 116, 126, 126, 126, 126, 140, 140, 172, 172, 172, 172], "A": [44, 44, 53, 54, 58, 58, 59, 59, 63, 63, 65, 65, 74, 75, 80, 80, 94, 95, 102, 102, 107, 107, 109, 109, 120, 120, 124, 124, 124, 124, 136, 136, 171, 171, 172, 173]}, "dispersion_cm-1": {"(ζ, 0, 0)": {"ζ = 0": [0, 0, 0, 40, 54, 54, 62, 62, 73, 76, 79, 79, 85, 86, 86, 86, 89, 90, 94, 94, 103, 109, 112, 112, 114, 124, 124, 126, 126, 137, 137, 139, 168, 170, 179, 181], "ζ = 1/4*": [15, 29, 40, 48, 52, 57, 62, 64, 66, 75, 75, 78, 80, 82, 82, 83, 89, 97, 98, 99, 100, 108, 108, 112, 112, 120, 122, 126, 128, 135, 138, 139, 170, 171, 178, 179], "ζ = 1/2": [42, 42, 54, 54, 59, 59, 63, 63, 68, 68, 73, 73, 79, 79, 81, 81, 86, 86, 95, 95, 105, 105, 111, 111, 114, 114, 127, 127, 128, 128, 140, 140, 175, 175, 176, 176]}, "(ζ, ζ, 0)": {"ζ = 0": [0, 0, 0, 40, 54, 54, 62, 62, 73, 76, 79, 79, 85, 86, 86, 86, 89, 90, 94, 94, 103, 109, 112, 112, 114, 124, 124, 126, 126, 137, 137, 139, 168, 170, 179, 181], "ζ = 1/4*": [27, 28, 50, 51, 52, 57, 62, 64, 65, 70, 72, 74, 75, 80, 84, 86, 90, 91, 97, 102, 104, 107, 111, 111, 111, 118, 125, 125, 126, 133, 137, 140, 170, 172, 177, 177], "ζ = 1/2": [44, 44, 51, 51, 51, 52, 54, 55, 58, 58, 69, 69, 86, 86, 88, 88, 89, 89, 98, 98, 102, 102, 112, 112, 116, 116, 126, 126, 126, 126, 140, 140, 172, 172, 172, 172]}, "(0, 0, ζ)": {"ζ = 0": [0, 0, 0, 40, 54, 54, 62, 62, 73, 76, 79, 79, 85, 85, 86, 86, 89, 90, 94, 94, 103, 109, 112, 112, 114, 124, 124, 126, 126, 134, 137, 155, 168, 171, 179, 181], "ζ = 1/4*": [14, 14, 23, 43, 55, 56, 61, 61, 73, 74, 74, 76, 82, 83, 85, 86, 89, 89, 98, 98, 108, 109, 113, 113, 113, 123, 123, 125, 125, 135, 135, 154, 168, 170, 179, 181], "ζ = 1/2": [22, 22, 34, 45, 55, 55, 61, 61, 69, 70, 73, 77, 81, 82, 84, 84, 86, 86, 102, 102, 109, 112, 113, 113, 113, 123, 123, 124, 124, 134, 136, 154, 169, 170, 179, 181]}}, "density_of_states": {"bin_width_cm-1": 10, "percent_of_modes": [0, 0, 2, 2, 5, 9, 9, 9, 12, 7, 9, 8, 10, 7, 1, 0, 1, 10, 0]}, "mean_frequency_cm-1": 98, "mean_frequency_by_element_cm-1": {"K": 106, "Gd": 98, "Te": 96}, "debye_temperature_of_the_mean_frequency_K": 188, "widest_gap_cm-1": 13, "branch_groups": [{"branches": 32, "range_cm-1": [0, 155], "kinetic_energy_percent": {"Te": 63, "Gd": 19, "K": 19}}, {"branches": 4, "range_cm-1": [168, 181], "kinetic_energy_percent": {"Te": 99}}], "zero_point_energy_meV_per_atom": 18.2, "vibrational_free_energy_meV_per_atom": {"50 K": 17, "100 K": 9, "200 K": -22, "298 K": -64, "600 K": -238, "1000 K": -530}, "vibrational_entropy_J_per_K_mol_atoms": {"50 K": 8.6, "100 K": 20.8, "200 K": 36.5, "298 K": 46.2, "600 K": 63.4, "1000 K": 76.1}, "isochoric_heat_capacity_J_per_K_mol_atoms": {"50 K": 13.8, "100 K": 20.9, "200 K": 23.8, "298 K": 24.4, "600 K": 24.8, "1000 K": 24.9}, "isochoric_specific_heat_at_298_K_J_per_g_K": 0.207, "mean_on_site_force_constant_N_per_m": {"K": 27, "Gd": 101, "Te": 83}, "rms_displacement_along_one_axis_at_298_K_Å": {"K": 0.155, "Gd": 0.11, "Te": 0.119}, "rms_displacement_along_one_axis_at_0_K_Å": {"K": 0.067, "Gd": 0.037, "Te": 0.042}, "rms_displacement_by_axis_at_298_K_Å": {"K": {"c": 0.138, "perpendicular to c": 0.163}, "Gd": {"c": 0.131, "perpendicular to c": 0.098}, "Te": {"c": 0.137, "perpendicular to c": 0.109}}}, "structure": {"origin_choice": 2, "cell": {"a": 6.85, "c": 8.642}, "sites": [["K", "2a", 0.25, 0.25, 0], ["Gd", "2b", 0.25, 0.25, 0.5], ["Te", "8m", 0.1056, 0.8944, 0.7147]], "relaxed_in": "r²SCAN+rVV10", "starting_structure": "a measured one from the Crystallography Open Database"}, "ground_state": {"method": "r²SCAN+rVV10", "program": "dft", "energy_above_hull_meV_per_atom": 0, "magnetic_order": "antiferromagnetic"}, "notes_on_the_results": {"notes": ["The optical frequencies at Γ are without the shift of the longitudinal modes, which takes none above the highest.", "The zone's boundary is listed only where a wave doubles the cell. The softest mode there has 75% of its kinetic energy on Te and 25% on Gd, and moves the atoms mostly perpendicular to c.", "The forces are those of its calculated antiferromagnetic order at 0 K.", "The remaining notes are on the crystal's structure and ground state.", "In r²SCAN+rVV10, a gap as narrow as this crystal's is often half the real one, or less."]}, "run_times": {"this_property": ["r²SCAN+rVV10 single point, 48 runs (spin-polarised): from 59 s (24 atoms, 108 k-points) to 5.7 min (48 atoms, 54 k-points) on 16 vCPUs (AMD EPYC), summing to 2.7 h.", "PBEsol single point (24 atoms, 16 k-points, spin-polarised): 22 s on 4 vCPUs (AMD EPYC).", "PBEsol single point, 2 runs (24 atoms, spin-polarised): 18 s (4×4×4 k-mesh) and 18 s (72 k-points) on 16 vCPUs (AMD EPYC).", "PBEsol relaxation (24 atoms, 3×3×3 k-mesh, spin-polarised, 6 steps): 25 s on 16 vCPUs (AMD EPYC).", "PBEsol single point with band energies, 3 runs (24 atoms, 72 k-points, spin-polarised): from 40 s (bands at 12 k-points) to 90 s (bands at 66 k-points) on 16 vCPUs (AMD EPYC), summing to 3.4 min.", "PBEsol DFPT permittivity and Born charges with their ground state (24 atoms, 72 k-points, 5×5×5 k-mesh for the density and further k-points of its own for the field's response, spin-polarised): 3.4 min on 32 vCPUs (AMD EPYC).", "phonopy, phonon spectrum and thermal properties from given force constants (12 atoms): 2 s on 4 vCPUs (AMD EPYC).", "phonopy, phonon density of states from given force constants (12 atoms): 2 s on 4 vCPUs (AMD EPYC).", "phonopy, phonon dispersion from given force constants (12 atoms): 1 s on 4 vCPUs (AMD EPYC).", "Together these used 47 vCPU-hours."]}}